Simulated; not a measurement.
{"formula": "CrPO4", "space_group": "Pnma", "property": "band gap and magnetic moments under pressure", "method": {"name": "r²SCAN+U (U = 1 eV on Cr), from cells of slightly less and more volume with the shape and atoms relaxed, at 0 K", "program": "dft", "known_error": "In our tests of r²SCAN on nine mostly stiff crystals without moments, the gap's dE/d ln V was on average 1.0 eV from the measured one and its dE/dP 7 meV per GPa, though a soft crystal's error per GPa can be many times that, and those tests say nothing of a magnet's slopes."}, "notes": ["The remaining notes are on the crystal's structure and ground state.", "In our tests on oxides, the gap in r²SCAN with a U missed measured ones by 0.5 eV on average, and was about as often too wide as too narrow.", "r²SCAN+U can choose the wrong magnetic order, or give one to a crystal that really has none."], "caution": "The crystal's structure or ground state is in some doubt; see the notes after the results.", "structure": {"cell": {"a": 9.739, "b": 5.619, "c": 4.694}, "sites": [["Cr", "4c", 0.2307, 0.25, 0.0521], ["P", "4c", 0.4127, 0.25, 0.6146], ["O", "4c", 0.0642, 0.25, 0.8202], ["O", "4c", 0.3884, 0.25, 0.2975], ["O", "8d", 0.1646, 0.5388, 0.2685]], "relaxed_in": "r²SCAN+U (U = 1 eV on Cr)", "starting_structure": "a calculated one from the Alexandria database"}, "values": {"gap_slope_with_pressure_meV_per_GPa": 30.6, "gap_slope_with_log_volume_eV": -2.75, "least_direct_gap_slope_with_log_volume_eV": -2.43, "log_moment_slope_with_log_volume": 0.03, "hydrostatic_bulk_modulus_GPa": 89.9}, "ground_state": {"method": "r²SCAN+U", "program": "dft", "energy_above_hull_meV_per_atom": 28, "band_gap_eV": 2.5, "magnetic_order": "ferromagnetic", "kind_of_order_is_decided_in_this_method": false}, "notes_on_the_results": {"notes": ["With 2% less and more volume (steps of 0.02 in ln V), and the shape and atoms relaxed, in the same magnetic order, the pressure changes by +1.86 and −1.74 GPa, which is a bulk modulus of 89.9 GPa. Each 1% of volume changes a by 0.32%, b by 0.36% and c by 0.32%.", "The r²SCAN+U gap changes by +51 meV when squeezed and by −59 meV when stretched, so dE/d ln V is −2.75 eV and dE/dP is 30.6 meV per GPa.", "The least direct gap changes by +47 meV when squeezed and by −50 meV when stretched, so its dE/d ln V is −2.43 eV and its dE/dP is 27.0 meV per GPa.", "The integral of the spin density's size, which is 0.52 μB per atom, changes by −0.06% when squeezed and by +0.08% when stretched, so d ln m/d ln V is 0.03. The net moment doesn't change.", "The remaining notes are on the crystal's structure and ground state.", "The crystal lies 28 meV per atom above another structure of this formula, a measured one (COD 1544344) in space group Imma.", "The magnetic order is undecided, since the lowest states are too close to rank with confidence.", "The gap depends on the order: in r²SCAN+U and on the same k-points, another state, with opposed spins and no net moment, has a gap that is 0.15 eV wider."]}, "run_times": {"this_property": ["r²SCAN+U relaxation in a fixed cell, 6 runs (24 atoms, 144 k-points, spin-polarised): from 13 s (3 steps) to 68 s (5 steps) on 16 vCPUs, summing to 3.6 min.", "r²SCAN+U single point with band energies, 3 runs (24 atoms, 144 k-points, spin-polarised): from 29 s (bands at 75 k-points) to 48 s (bands at 74 k-points) on 16 vCPUs (Intel Xeon), summing to 1.8 min.", "Together these used 87 vCPU-minutes."]}}